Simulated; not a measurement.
{"formula": "Tl3PrNd2Se6", "space_group": "C2/m", "property": "refractive index and optical absorption", "method": {"name": "r²SCAN+rVV10 by independent particles, moved to HSE06's gap, without excitons, local fields, phonons or spin–orbit coupling", "program": "our DFT code", "known_error": "We have no test with 4f electrons held in the core, and in our tests on 54 other crystals with direct gaps over 1.2 eV, it missed the refractive index measured below the gap by 3% on average."}, "notes": ["If p, d or f levels of Tl form a band edge, spin–orbit coupling mixes them, which can brighten a weak or forbidden transition, though not one that parity forbids, and can shrink the spread between polarisations. The 4f electrons of Pr and Nd are held in the core, so every transition from or to them is missing, and the real crystal can absorb light below these onsets.", "The onsets share the error of HSE06's gap. In our tests on six semiconductors with 4f electrons in the core, HSE06's gap was narrower than the measured one, mostly an edge of absorption, by 0.35 eV on average and by up to 0.6.", "Coordinates of k are in the reciprocal axes of the conventional cell.", "The remaining notes are on the crystal's structure and ground state.", "Pr and Nd are calculated as trivalent, with their 4f electrons held in the core, so those moments and levels are left out. Their PAW files are pslibrary's, regenerated with an added f projector that was set by agreement with VASP.", "The gap in r²SCAN+rVV10 is typically 20 to 30% too narrow, by our tests.", "The ground state's values with spin–orbit coupling are our DFT code's without it, plus the changes that VASP finds in r²SCAN, since our DFT code can't add it with our PAW files that hold 4f electrons in the core."], "caution": "Some of these results are doubtful; see the notes after them.", "values": {"refractive_index_at_long_wavelengths": 2.74, "electronic_permittivity": 7.48, "refractive_index_at_589_nm": 3.01, "refractive_index_at_589_nm_by_polarisation": {"along b": 3.0, "along a": 3.0, "perpendicular to the ab plane": 3.04}, "birefringence_at_long_wavelengths": 0.033, "birefringence_at_589_nm": 0.043, "abbe_number": null, "onset_of_direct_absorption_at_1_per_μm_eV": 2.6, "onset_above_band_gap_eV": 0.95, "onset_of_direct_absorption_at_10_per_μm_eV": 3.37, "direct_absorption_at_589_nm_per_μm": 0, "efficiency_of_an_ideal_solar_cell_0.5_μm_thick_by_direct_absorption_percent": 6.0}, "structure": {"cell": {"a": 7.429, "b": 12.868, "c": 8.054, "beta": 107.9}, "sites": [["Tl", "2a", 0, 0, 0], ["Tl", "4g", 0, 0.3337, 0], ["Pr", "2d", 0, 0.5, 0.5], ["Nd", "4h", 0, 0.1667, 0.5], ["Se", "4i", 0.2359, 0, 0.7139], ["Se", "8j", 0.2392, 0.3323, 0.7144]], "relaxed_in": "r²SCAN+rVV10", "starting_structure": "a calculated one from the Alexandria database"}, "ground_state": {"method": "r²SCAN+rVV10", "program": "our DFT code", "energy_above_hull_meV_per_atom": 0, "magnetic_order_without_4f_moments": "none"}, "notes_on_the_results": {"notes": ["Every transition is moved up by 0.31 eV, which makes the least direct gap 2.41 eV, as in HSE06. The band gap in HSE06 is 1.65 eV, and without phonons nothing is absorbed between the two.", "The transition across r²SCAN+rVV10's least direct gap, at a point near k = (0, 0.11, 0.5), is weak: its Kane energy 2|p|²/m is 0.01 eV, as a mean over polarisations. The first transition at that point whose mean Kane energy is 1 eV or more lies 1.11 eV higher.", "Some polarisation reaches 1 per μm at 2.57 eV, and at 2.71 eV all of them do, a spread of 0.15 eV. The first polarisation lies perpendicular to the ab plane and the last along a, 90° apart.", "Up to 9 eV, the mean ε₂, smoothed by 0.1 eV, has peaks of 13 at 3.8 eV, 15 at 5.0 eV and 3.3 at 8.2 eV.", "The mean index rises by 0.3050 from 656 to 486 nm, for an Abbe number of 6.6, which doesn't count, since the crystal absorbs at or near those wavelengths.", "Sunlight (AM1.5G) offers 24.2 mA/cm² above the band gap of 1.65 eV, of which a film 500 nm thick on a mirror, with no reflection at its front, absorbs 5.0 by direct transitions. With only the radiative loss of a perfect absorber with that gap, a film's efficiency would be 6.0%. With so indirect a gap a real film also absorbs with a phonon's help, as silicon does, and could be far more efficient.", "Spin–orbit coupling, which is left out, narrows the least direct gap by an estimated 0.17 eV, and may move the onsets by as much."]}, "run_times": {"this_property": ["Our DFT code, HSE06 single point with band energies (12 atoms, 45 k-points, bands at 9 k-points): 9.5 min on 16 vCPUs (Intel Xeon).", "Our DFT code, r²SCAN+rVV10 single point with independent-particle optics (12 atoms, 48 k-points, 164 bands, k·p interpolation between the k-points): 3.2 min on 4 vCPUs (Intel Xeon).", "Our DFT code, r²SCAN+rVV10 single point with independent-particle optics (12 atoms, 48 k-points, 1 k-point for the optics, 39 empty bands): 85 s on 4 vCPUs (Intel Xeon).", "Together these used 2.8 vCPU-hours."]}}